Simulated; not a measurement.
{"formula": "MoO2Te", "space_group": "P-1", "property": "Bader charges", "method": {"name": "r²SCAN+U (U = 2.7 eV on Mo), with Bader's analysis of the density", "program": "our DFT code", "known_error": "In our tests on over 100 crystals, our DFT code's and VASP's mean charges of an element differed by 0.01 e in the median, and by about 0.3 e at most, in perchlorates, where our DFT code's match a calculation with all the electrons."}, "notes": ["A Bader charge is not an oxidation state: in a salt it's usually smaller, and in an alloy it also counts how the atoms share the space.", "Our own script averages the atoms' charges, and gives any maximum of the density on a bond between two like atoms of a non-metal or metalloid to those atoms.", "Electrons between the atoms, as in an electride, count as an atom's unless the density has a maximum there.", "The values leave out spin–orbit coupling.", "The remaining notes are on the crystal's structure and ground state.", "A non-collinear magnetic order, of which none was calculated, may be lower.", "r²SCAN+U can choose the wrong magnetic order, or give one to a crystal that really has none."], "caution": "The crystal's structure or ground state is in some doubt; see the notes after the results.", "structure": {"cell": {"a": 3.265, "b": 3.28, "c": 6.539, "alpha": 85.67, "beta": 79.14, "gamma": 63.39}, "sites": [["Mo", "1a", 0, 0, 0], ["O", "2i", 0.2809, 0.3459, 0.1554], ["Te", "1g", 0, 0.5, 0.5]], "relaxed_in": "r²SCAN+U (U = 2.7 eV on Mo)", "starting_structure": "a calculated one from the Alexandria database"}, "values": {"mean_charges_e": {"Mo": 1.94, "O": -1.27, "Te": 0.6}, "mean_basin_volumes_Å3": {"Mo": 13.0, "O": 11.9, "Te": 24.7}}, "ground_state": {"method": "r²SCAN+U", "program": "our DFT code", "energy_above_hull_meV_per_atom": 328, "magnetic_order": "antiferromagnetic", "kind_of_order_is_decided_in_this_method": false}, "notes_on_the_results": {"notes": ["The remaining notes are on the crystal's structure and ground state.", "The crystal's relaxation began in space group R-3m with 4 atoms in the primitive cell, and didn't keep that symmetry.", "Started from a learned potential's guess instead, DFT relaxes the crystal into another form, with space group P-1 and 20.55 Å³ per atom, which is 83 meV per atom lower, and which the energy above the hull doesn't count.", "Against the structure on which the magnetic orders were first compared, the lowest one's relaxation strains the crystal by up to 6.0% and shifts atoms by up to 0.05 Å.", "The crystal comes out as a metal with its U, which suits insulators: a U favours moments, and an order of charges or orbitals that would open a gap can be missed.", "A U works against bonds between atoms of Mo or W, and favours moments in their place: in our tests with r²SCAN, it removed the pairs of MoO₂'s measured structure, and took the real La₂Mo₂O₇ from 9 to 67 meV per atom above the hull. Here such atoms have moments and lie near enough to bond, so those moments, the structure and any gap may be false, and the crystal may seem more stable than it is."]}, "run_times": {"this_property": ["Our DFT code, r²SCAN+U single point with Bader charges (8 atoms, 1,800 k-points, spin-polarised): 2.6 min on 16 vCPUs (AMD EPYC)."]}}